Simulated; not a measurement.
{"film": "amorphous In–Ga–Zn oxide (In:Ga:Zn = 2:3:1)", "defect": "a doubly ionised oxygen vacancy", "series": "Oxygen vacancies in whole cells of amorphous In–Ga–Zn oxides, from film to film", "method": "Plane-wave PAW DFT in our DFT code, at the one k-point (¼, ¼, ¼) and at the film's own fixed lattice. r²SCAN found the structures, with the middle of a smooth cutoff at 330 eV in the searches and then at 540 eV. HSE06, DD-PBE0 and HISS are single points at those structures, at 510 eV. DD-PBE0 has 1/ε∞ = 0.282 of exact exchange, by the film's calculated ε∞, and HISS is a double range-separated hybrid. An even number of electrons was relaxed without spin, and then tested for a lower magnetic state in r²SCAN, but not in the hybrids. \"HSE06, relaxed\" has each structure converged again in HSE06. The search alone was at the k-point (½, ½, ½). A site is named by the metals about its O in the perfect film. A vacancy's site is the O's place that is left over when all O are matched to those by the least movement. The vacancy was relaxed at every O, and again with each near O halfway into it. Further starts came from a learned potential, which relaxed nine hard shakes at every O, and annealed the 16 lowest sites for 16 ps at up to 900 K. The neutral vacancy was relaxed at every O and about the lowest ionised forms, with metals drawn together, but had no anneal of its own, which may raise the level. A neutral form counts only if it keeps its electrons, though one that gives them to the conduction band may lie lower. A minimum or a hop wasn't kept if its atoms that move over 0.5 Å (16 or more, for a neutral form) form a chain across the cell, and so join their own images. A glass can relax for good when it's disturbed. So at low or limiting minima the defect was undone and the film relaxed, and any gain of over 0.05 eV was added back there, and at each minimum that is nearer to that film than to the first. That test can miss a gain, so a low site may still owe some of its depth to one. It can also find a gain that a form hadn't taken, which puts that form too high. A vacancy's O was put back in its own place and in other holes, 24 of them for the lowest sites. Hops between those minima were then tried in rounds, the likeliest to carry the flow first, by nudged elastic bands, and each saddle was converged and relaxed down both sides. It gets the lesser of their gains, and lies no lower than either. A converged elastic band also joins its own ends, at its top, and a low one that failed to was run longer, with twice the images. A band can step over a narrow saddle or a gain, or pass through a minimum or a hop that spans the cell, and so may join its ends too low. A minimum's chain across the cell was counted from the first film. But once the search had ended, up to two refused minima of charge +2 were tested further, if they lay over 0.05 eV under the lowest and had no chain as counted from a film that had relaxed for good. Each was kept if it stayed that low after more tests for a gain, and also after allowing for its change against plain vacancies in a cell four times as large. A gain that those tests found was also added back at any kept minimum that is nearer to its film than to every earlier one. The long-range barrier is the top of the lowest way that was found from a site to its own periodic image, over the cell's lowest site, without the zero-point energy. The diffusivity D is that of one defect in equilibrium on the whole periodic network, as the mean of three axes. The search aims at the lowest way in any direction, so D is often that of one channel, which repeats from cell to cell. Rates are from harmonic transition-state theory with quantum modes and no thermal expansion, times Skodje and Truhlar's tunnelling factor for a parabolic barrier. A prefactor is one saddle's rate divided by exp(−barrier/kT), so it includes the zero-point energy, which the barrier leaves out. Every method's rate has r²SCAN's prefactor, in which any other mode within 15 cm⁻¹ of zero counts as 15. The modes are the whole cell's, at the search's settings. A site's share of the time includes its vibrations' free energy, and a rate from the lowest site counts only for that site's share. Only the sites and saddles that matter most were converged at 540 eV, and have their own hybrids and modes. The rest keep the search's energies, moved as those moved on average, though a hybrid can reorder them by a few tenths of an eV. A linear fit of ours, of the hybrids' energies to interatomic distances, then picked any further minima of charge +2 that a hybrid might put under the lowest, and up to three of those were converged too. One was passed over if it lay in another relaxed film, or if its own or a neighbour's undoing showed a gain in r²SCAN, or by that fit one of over half its depth in a hybrid. No value is the fit's. It also picked saddles to converge, where their assumed heights made a hybrid's way across seem too low or too high. A step's free energy is never taken as lower than that of either end. Where unconverged minima more than halved D in that way, the weightiest were converged too. A missed hop would make D too low, and a missed deeper site too high. A real film also has rarer and deeper sites than one cell, and other defects that trap, so fewer defects should move more slowly there. A formation energy has the Fermi level at the same method's conduction edge, with the atoms at rest, counts O from ½O₂ and H from ½H₂, and has Kumagai and Oba's correction for a charge's images, as the mean over the cell's converged structures at that charge. The level is the Fermi level at which the lowest forms that were found at the two charges tie, wherever they lie in the cell. It's counted from that edge, so one in the gap is negative. D is the vacancy's, as the net flow of O that it carries, and not a tracer's. D at the edge is for the Fermi level at the conduction edge, if the ionised vacancy freely becomes the cell's lowest neutral one, which is assumed not to move. That one's hops would raise it, and a lower neutral form would lower it. It leaves out the charge +1, and the change in vibrations between those two. In, Ga and Zn count as bonded to O within 2.65, 2.35 and 2.5 Å, and to H within 2.45, 2.2 and 2.25. A bond to O is broken or made if it passes that by 0.15 Å on both sides. Each quantity is over those cells that have it. Without the gains that were added back, r²SCAN's mean barrier in the search would be 1.70 eV and not 1.55.", "film's_making": "The film is modelled by 8 cubic, periodic and stoichiometric cells of 174 atoms, with no surface and no hydrogen of their own. A learned potential cooled each from a melt, at 10 K/ps from 1,900 to 700 K, at no pressure. r²SCAN relaxed the cells to zero pressure, though a cube keeps a shear stress of about 1 GPa, and aged them: it put a vacancy (neutral, and +2) or a proton at each O, or a hydride beside each metal atom, relaxed, undid that and relaxed again, and kept any form that was over 0.04 eV lower with no O–O or metal–metal bond. A wider search can still find lower ones. A sputtered or ALD film isn't made so, and its structure may differ.", "known_errors": {"sites": "In six cells of different compositions, r²SCAN's search for the ionised vacancy went on with more starts at every O, about 65% more hops and a longer anneal at 1,000 K, which lowered the lowest site in two, by 0.05 and 0.15 eV (2 and 10% of the long-range barrier). None of those cells was of lowered density. A minimum that is nearer to several relaxed films than to the first takes the greatest of their gains, which may be too much. At the search's own sites every method takes r²SCAN's gain, which the lowest has in about a third of the cells. Some of a site's depth in a hybrid may be a gain of the film's that r²SCAN lacks. The remaining tests were of defects at single sites in such films. Forms in five compositions were relaxed again in cells eight times as large, in r²SCAN at the lower cutoff and with no new search. Some bare vacancies then gave their electrons to the band, and fell by 0.4 to 1.5 eV (30% of r²SCAN's gap or more), so the small cell can hold forms that a film wouldn't. They were all three neutral ones whose filled level lay within 0.3 eV of the conduction edge, three of 13 from there to 0.7, and seven of nine at +1 within 0.6, but none of 13 deeper forms. With electrons kept at the defect, 39 levels moved by 0.05 eV (root mean square; 4% of that gap), and 81 formation energies by 0.06, but 20 others, in which more than five atoms move over 0.5 Å, by 0.18 (15%). At the same structures, 16 r²SCAN levels differed in VASP by 0.04 eV, and 40 formation energies by 0.07 (root mean squares; 3 and 5% of the gap). From each method's conduction edge, 29 levels lay on average 0.57 eV higher in r²SCAN than in the RPA with G₀W₀'s edge, and 0.40 higher in HSE06 (19 and 14% of G₀W₀'s gap). DD-PBE0's and HISS's differed from the RPA's by 2 and 5% of it (root mean squares), though their gaps are 17% wider.", "diffusion": "An ionised vacancy's change fills much of so small a cell, so one cell's figures are rough. In six cells of different compositions, r²SCAN's search went on with more starts at every O, about 65% more hops and a longer anneal at 1,000 K. That found a lower way across in three, by 0.10 to 0.32 eV, and moved the barrier by 0.13 eV (root mean square; 9%) and D at 300 °C by 0.9 of a decade. In 12 cells the lowest site and the two weightiest saddles were converged again in a cell eight times as large, in r²SCAN at the lower cutoff and with no new search. The heights of 19 saddles moved by 0.27 eV (root mean square; 19% of the mean barrier), and by up to 0.8, while 5 didn't converge. None of those cells was of lowered density. A minimum that is nearer to several relaxed films than to the first takes the greatest of their gains, which may be too much. At the search's own sites every method takes r²SCAN's gain, which the lowest has in about a third of the cells. Some of a site's depth in a hybrid may be a gain of the film's that r²SCAN lacks. The remaining tests were of single hops in such films. At the full cutoff and with opposite finite differences, 12 hops' r²SCAN prefactors moved by 0.08 of a decade (root mean square; 20%), but the harmonic approximation itself wasn't tested. At the same structures, 31 r²SCAN barriers differed in VASP by 0.05 eV (root mean square; 6%). Against the RPA at the same structures, 36 barriers of defects with H were on average 12% lower in r²SCAN, and 7 to 8% in HSE06 and DD-PBE0, while HISS's scattered by 12%. For 24 of bare vacancies, the root mean square difference was 5% in HSE06 and DD-PBE0, 10% in r²SCAN and 14% in HISS."}, "lab_check": {"sites": "We found no measured thermodynamic level or formation energy of this defect in an amorphous film, so those and their trends with composition are unchecked. In crystalline ZnO, each method makes the vacancy deep, with no stable +1 charge, as is observed. Its filled level's depth there was 32% (1.0 eV) less than its absorption peak's energy in HSE06, which misses our bar of 0.8 eV, and 9 to 11% less in DD-PBE0 and HISS. With no bar set, 53 neutral vacancies' filled levels in amorphous InGaZnO₄ were compared with the mean optical depths of states in two sorts of transistor, which were put down to vacancies only by comparison with DFT. On average HSE06's were 17 and 31% too shallow, DD-PBE0's 36 and 13% too deep, and HISS's within 15%. HSE06's gap of amorphous InGaZnO₄ is 21% under measured ones, and DD-PBE0's and HISS's are 8 to 9% over.", "diffusion": "We found no measured barrier or rate that is known to be this defect's, so these values are unchecked. Models of films' anneals and transistors' drift that were built on like calculations have missed their tests against measurements."}, "density_g/cm³": 5.81, "cells": 8, "the level (+2/0) between a cell's lowest forms, from the conduction edge, in eV": {"cells": 7, "mean": {"r²SCAN": 0.41, "HSE06": 0.17, "DD-PBE0": -0.24, "HISS": -0.13, "HSE06, relaxed": 0.11}, "standard_deviation": {"r²SCAN": 0.09, "HSE06": 0.09, "DD-PBE0": 0.08, "HISS": 0.1, "HSE06, relaxed": 0.09}, "least": {"r²SCAN": 0.27, "HSE06": 0.07, "DD-PBE0": -0.35, "HISS": -0.27, "HSE06, relaxed": 0.01}, "most": {"r²SCAN": 0.51, "HSE06": 0.27, "DD-PBE0": -0.13, "HISS": 0.01, "HSE06, relaxed": 0.22}}, "a cell's lowest formation energy at charge +2, with the Fermi level at the conduction edge, in eV": {"cells": 7, "mean": {"r²SCAN": 1.9, "HSE06": 2.09, "DD-PBE0": 2.96, "HISS": 2.99, "HSE06, relaxed": 2.19}, "standard_deviation": {"r²SCAN": 0.14, "HSE06": 0.18, "DD-PBE0": 0.18, "HISS": 0.25, "HSE06, relaxed": 0.2}, "least": {"r²SCAN": 1.65}, "most": {"r²SCAN": 2.08, "HSE06": 2.3, "DD-PBE0": 3.15, "HISS": 3.22, "HSE06, relaxed": 2.43}}, "a cell's lowest formation energy at charge 0, with the Fermi level at the conduction edge, in eV": {"cells": 8, "mean": {"r²SCAN": 2.74, "HSE06": 2.46, "DD-PBE0": 2.51, "HISS": 2.78, "HSE06, relaxed": 2.46}, "standard_deviation": {"r²SCAN": 0.12, "HSE06": 0.15, "DD-PBE0": 0.16, "HISS": 0.21, "HSE06, relaxed": 0.14}, "least": {"r²SCAN": 2.58, "HSE06": 2.26, "DD-PBE0": 2.3, "HISS": 2.5, "HSE06, relaxed": 2.25}, "most": {"r²SCAN": 2.93, "HSE06": 2.71, "DD-PBE0": 2.78, "HISS": 3.15, "HSE06, relaxed": 2.71}}, "the long-range barrier at charge +2, in eV": {"cells": 7, "mean": {"r²SCAN": 1.57, "HSE06": 1.56, "DD-PBE0": 1.59, "HISS": 1.72, "HSE06, relaxed": 1.54}, "standard_deviation": {"r²SCAN": 0.26, "HSE06": 0.27, "DD-PBE0": 0.25, "HISS": 0.31, "HSE06, relaxed": 0.29}, "least": {"r²SCAN": 1.18, "HSE06": 1.13, "DD-PBE0": 1.25, "HISS": 1.36, "HSE06, relaxed": 1.1}}, "D's activation energy from 100 to 400 °C, in eV": {"cells": 7, "mean": {"r²SCAN": 1.53, "HSE06": 1.53, "DD-PBE0": 1.54, "HISS": 1.67, "HSE06, relaxed": 1.52}, "standard_deviation": {"r²SCAN": 0.29, "HSE06": 0.31, "DD-PBE0": 0.3, "HISS": 0.3, "HSE06, relaxed": 0.32}, "least": {"r²SCAN": 1.14, "HSE06": 1.08, "DD-PBE0": 1.09, "HISS": 1.33, "HSE06, relaxed": 1.05}, "most": {"r²SCAN": 1.96}}, "the formation energy at charge +2 at the top of the lowest way of hops across a cell, with the Fermi level at the conduction edge, in eV": {"cells": 7, "mean": {"r²SCAN": 3.47, "HSE06": 3.65, "DD-PBE0": 4.55, "HISS": 4.71, "HSE06, relaxed": 3.74}, "standard_deviation": {"r²SCAN": 0.18, "HSE06": 0.18, "DD-PBE0": 0.18, "HISS": 0.18, "HSE06, relaxed": 0.18}, "least": {"r²SCAN": 3.21, "HSE06": 3.31, "DD-PBE0": 4.22, "HISS": 4.46, "HSE06, relaxed": 3.39}, "most": {"r²SCAN": 3.77, "HSE06": 3.9, "DD-PBE0": 4.79, "HISS": 4.9, "HSE06, relaxed": 3.95}}, "log10 of D, in cm²/s, at 100 °C": {"cells": 7, "mean": {"r²SCAN": -22.1, "HSE06": -22.0, "DD-PBE0": -22.2, "HISS": -23.6, "HSE06, relaxed": -21.9}, "standard_deviation": {"r²SCAN": 3.5, "HSE06": 3.9, "DD-PBE0": 3.8, "HISS": 3.9, "HSE06, relaxed": 3.9}}, "log10 of D, in cm²/s, at 200 °C": {"cells": 7, "mean": {"r²SCAN": -17.7, "HSE06": -17.7, "HSE06, relaxed": -17.5}, "standard_deviation": {"r²SCAN": 2.7, "HSE06": 3.0, "DD-PBE0": 3.0, "HISS": 3.1, "HSE06, relaxed": 3.0}}, "log10 of D, in cm²/s, at 300 °C": {"cells": 7, "mean": {"r²SCAN": -14.9, "HSE06": -14.9, "DD-PBE0": -14.9, "HISS": -15.6, "HSE06, relaxed": -14.7}, "standard_deviation": {"r²SCAN": 2.2, "HSE06": 2.5, "DD-PBE0": 2.5, "HISS": 2.5, "HSE06, relaxed": 2.4}}, "log10 of D, in cm²/s, at 400 °C": {"cells": 7, "mean": {"r²SCAN": -12.9, "HSE06": -12.9, "DD-PBE0": -12.9, "HISS": -13.5, "HSE06, relaxed": -12.7}, "standard_deviation": {"r²SCAN": 1.8, "HSE06": 2.1, "DD-PBE0": 2.1, "HISS": 2.2, "HSE06, relaxed": 2.0}}, "log10 of D at the edge, in cm²/s, at 100 °C": {"cells": 7, "mean": {"r²SCAN": -22.1, "HSE06": -22.0, "DD-PBE0": -28.5, "HISS": -27.0, "HSE06, relaxed": -21.9}, "standard_deviation": {"r²SCAN": 3.5, "HSE06": 3.9, "DD-PBE0": 2.6, "HISS": 3.6, "HSE06, relaxed": 3.9}}, "log10 of D at the edge, in cm²/s, at 200 °C": {"cells": 7, "mean": {"r²SCAN": -17.7, "HSE06": -17.7, "DD-PBE0": -22.6, "HISS": -21.4, "HSE06, relaxed": -17.5}, "standard_deviation": {"r²SCAN": 2.7, "HSE06": 3.0, "DD-PBE0": 2.1, "HISS": 2.8, "HSE06, relaxed": 3.0}}, "log10 of D at the edge, in cm²/s, at 300 °C": {"cells": 7, "mean": {"r²SCAN": -14.9, "HSE06": -14.9, "HSE06, relaxed": -14.7}, "standard_deviation": {"r²SCAN": 2.2, "HSE06": 2.5, "DD-PBE0": 1.7, "HISS": 2.3, "HSE06, relaxed": 2.4}}, "log10 of D at the edge, in cm²/s, at 400 °C": {"cells": 7, "mean": {"r²SCAN": -12.9, "HSE06": -12.9, "DD-PBE0": -16.0, "HISS": -15.2, "HSE06, relaxed": -12.7}, "standard_deviation": {"r²SCAN": 1.8, "HSE06": 2.1, "DD-PBE0": 1.5, "HISS": 2.0, "HSE06, relaxed": 2.0}}, "r²SCAN's_energy_at_charge_+2_after_a_plain_relaxation,_over_its_cell's_mean,_by_the_metals_about_the_O_eV": {"In2Zn2": "-0.23, with a standard deviation of 0.61 over 10 sites", "In2Zn": "-0.23, with a standard deviation of 0.70 over 14 sites", "In2GaZn": "-0.21, with a standard deviation of 0.78 over 56 sites", "In3Ga": "-0.17, with a standard deviation of 0.86 over 30 sites", "In3": "-0.13, with a standard deviation of 0.69 over 18 sites", "InGa2Zn": "-0.07, with a standard deviation of 0.67 over 46 sites", "Ga2Zn2": "-0.06, with a standard deviation of 0.68 over 10 sites", "In2Ga": "-0.01, with a standard deviation of 0.82 over 102 sites", "InGaZn": "0.01, with a standard deviation of 0.80 over 71 sites", "InGaZn2": "0.02, with a standard deviation of 0.68 over 26 sites", "GaZn2": "0.04, with a standard deviation of 0.77 over 10 sites", "Ga3": "0.05, with a standard deviation of 0.91 over 64 sites", "In2Ga2": "0.05, with a standard deviation of 0.87 over 42 sites", "InGa3": "0.08, with a standard deviation of 0.89 over 15 sites", "InGa2": "0.09, with a standard deviation of 0.81 over 174 sites", "In3Zn": "0.09, with a standard deviation of 0.71 over 23 sites", "Ga2Zn": "0.11, with a standard deviation of 0.91 over 59 sites", "In4": "0.12, with a standard deviation of 0.66 over 11 sites"}}